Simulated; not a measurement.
{"fragment": "Ni(cyclo[CCHCHCHCH])", "formula": "NiC5H4", "face": "NiSi(010)", "about": "Part of a network of reactions for the thermal atomic layer deposition of NiSi on itself. The slab was cut from the crystal at rev-vdW-DF2's lattice (a = 5.156, b = 3.364, c = 5.600 Å), and is 6.7 Å thick, with its lowest 40% of atoms held and Ni and Si outermost. In rev-vdW-DF2 its surface energy is 16% above that of the lowest face that was tried, (111), at chemical potentials midway between those of the film's equilibria with its two neighbouring solids. In rev-vdW-DF2's tests of this slab with Cl, CO and an adatom, a finer k-mesh than the energies' moved an energy of adsorption by up to 0.01 eV (0.9%), a wider cell (where the site was the same) by 0.05 eV (3.9%), and more held layers by 0.03 eV (2.3%), where the percentages are of those energies' mean size. Large adsorbates in the wide cell also shift the top atoms sideways, by up to 0.5 Å, which those tests don't cover. ", "method": "Plane-wave PAW DFT. rev-vdW-DF2 made the structures and vibrations, from starts that learned potentials proposed, and r²SCAN+rVV10, optB88-vdW and RPBE are single points on those structures. optB88-vdW is close kin to rev-vdW-DF2, so their agreement shows little, and RPBE has no dispersion, so it binds large fragments too weakly. A star marks what is adsorbed. Each fragment is alone in its cell on a clean face, where a film that grows is crowded and rough. Energies are electronic, with no zero-point energy unless they say so. The slab is Ni40Si40, with its lowest 32 atoms held, in a cell of 1.16 nm² by 25 Å, with a dipole correction. Its k-mesh is 2×2 shifted for structures and 3×3 shifted for energies, which are extrapolated from a Gaussian smearing of 0.2 eV. Each energy had a search for lower electronic states. rev-vdW-DF2's also tested for a magnet, and the other methods have spin only where it found one. Free molecules and solids were relaxed in rev-vdW-DF2 too, in cells and meshes of their own, and each method has one cutoff for them and the slab. Atoms count as bonded within 1.22 times the sum of their covalent radii plus 0.1 Å, and hollows of different stacking aren't told apart. Wavenumbers are with the slab held still, so by the reduced mass the stretch of a bond to one of its atoms is too low, by up to about half where that atom is much the lighter.", "search": "The learned potential PET-MAD relaxed 112 starts, which were made by docking it at random sites. It then tried 96 changes to the lowest. Another learned potential relaxed 144 more starts. DFT relaxed 5 of the proposed structures.", "known_errors": ["Against 9 binding energies of H, O and small molecules on Ru, Rh and Ir, derived from measurements, the mean absolute error was 0.33 eV (29% of the mean size) in rev-vdW-DF2, 0.49 (43%) in r²SCAN+rVV10, 0.33 (29%) in optB88-vdW and 0.29 (25%) in RPBE. In rev-vdW-DF2, all of them were too strong. RPBE's error is mostly that of NH₃ and two alkanes, which it binds too weakly or not at all. In rev-vdW-DF2, 7 differences between them of over 0.2 eV (0.61 on average) were 25% off, and 100% had the right sign. So rev-vdW-DF2 missed our pass mark (0.2 eV and 25%, with differences under 50% off and 85% right in sign). Trends between faces are barely tested. No measured case had a halogen, a precursor or a large ligand, or was on Mo or a compound.", "In all 26 whole reactions that were checked against tabulated enthalpies (of metal halides, carbonyls and RuO₄), all four methods put the way from the gaseous precursor to the film too far uphill, by a mean 1.6 to 1.9 eV a molecule (47% to 57% of the mean size). Their spread doesn't show this error, and how it's shared among the steps is unknown.", "A random 75 early fragments were searched again, about three times as hard and from another seed. In rev-vdW-DF2 that found a state over 0.1 eV lower (3% of a mean formation energy) in 6 of them, by at most 0.8 eV. The larger ones among them had had about 50 to 65 starts on PET-MAD, where later ones have 112."], "formation_energy_eV": {"reaction": "Ni(solid) + 5 CH4(g) → Ni(cyclo[CCHCHCHCH])* + 8 H2(g)", "rev-vdW-DF2": 4.68, "r²SCAN+rVV10": 5.2, "optB88-vdW": 4.7, "RPBE": 6.03, "range": "1.35 eV, 26% of their mean size (0.52 eV without RPBE)", "signs": "agree"}, "in_rev-vdW-DF2": {"bonded": "Ni to 4 Ni and 3 Si; C to 1 Si (×2)", "bonds_to_the_slab_Å": {"Ni1–Si(s)": [2.18, 2.31, 2.32], "Ni1–Ni(s)": [2.41, 2.6, 2.62, 2.65], "C2–Si(s)": [1.88], "C9–Si(s)": [1.96]}, "own_bonds_Å": {"Ni1–C2": 2.13, "Ni1–C3": 2.21, "C2–C3": 1.41, "C3–C5": 1.45, "C5–C7": 1.36, "C2–C9": 1.52, "C7–C9": 1.48}, "bader_charge_e": -1.47, "bader_charges_e": {"Ni1": -0.17, "C2": -0.76, "C3": -0.1, "C5": -0.03, "C7": -0.04, "C9": -0.56}, "work_function_eV": {"clean": 5.01, "with_it": 4.61}, "d_band_centre_of_the_bonded_atoms_when_clean_eV": -2.02, "largest_move_of_a_slab_atom_Å": 0.4, "poses_and_their_eV_above_it_on_the_structures_mesh": [["Ni to 4 Ni and 3 Si; C to 1 Si (×2)", 0.0], ["Ni to 1 Ni and 2 Si; C to 1 Si", 0.09], ["Ni to 4 Ni and 3 Si; C to 1 Ni; C to 1 Si", 0.13], ["Ni to 3 Ni and 3 Si; C to 1 Si; C to 1 Ni (×2)", 0.36], ["Ni to 4 Ni and 3 Si; C to 1 Ni and 1 Si; C to 1 Ni", 0.37]], "structure_Å": "Ni1 0.00 0.00 0.47; C2 1.21 -1.28 1.67; C3 0.48 -0.47 2.57; H4 0.73 0.56 2.84; C5 -0.45 -1.30 3.32; H6 -1.14 -0.92 4.08; C7 -0.33 -2.59 2.92; H8 -0.89 -3.45 3.30; C9 0.67 -2.69 1.83; H10 1.44 -3.47 1.94; Si(s) -1.00 0.09 -1.62; Ni(s) 1.25 1.04 -1.56; Ni(s) 0.64 -1.51 -1.57; Si(s) 2.20 -0.64 0.21; Si(s) -0.12 2.14 0.05; Ni(s) -2.32 1.13 -0.12; Ni(s) -1.93 -1.37 0.00; Si(s) -0.24 -2.95 0.11"}, "run_times": ["a search for a fragment's poses with the learned potential PET-MAD (90 atoms): 1,183 s on 16 vCPUs (AMD EPYC).", "relaxations with a learned potential, and not DFT (90 atoms): 33 s on one shared H100.", "rev-vdW-DF2 relaxation of a slab, 6 runs (80 to 90 atoms): 40 to 564 s each on 16 vCPUs (AMD EPYC, Intel Xeon).", "rev-vdW-DF2 single point on a slab, with a search for lower electronic states, 4 runs (80 to 90 atoms): 38 to 712 s each on 16 vCPUs (AMD EPYC, Intel Xeon).", "r²SCAN+rVV10 single point on a slab, with a search for lower electronic states, 2 runs (80 to 90 atoms): 219 to 477 s each on 16 vCPUs (AMD EPYC, Intel Xeon).", "optB88-vdW single point on a slab, with a search for lower electronic states, 2 runs (80 to 90 atoms): 35 to 73 s each on 16 vCPUs (AMD EPYC).", "RPBE single point on a slab, with a search for lower electronic states, 2 runs (80 to 90 atoms): 28 to 81 s each on 16 vCPUs (AMD EPYC, Intel Xeon).", "rev-vdW-DF2 force constants of an adsorbate by finite differences in the DFT code, 2 runs (90 atoms): 559 to 688 s each on 16 vCPUs (Intel Xeon)."]}